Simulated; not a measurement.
{"formula": "KMnTe2", "space_group": "I-4m2", "property": "magnetic ground state among collinear orders", "method": {"name": "r²SCAN+rVV10", "program": "dft", "known_error": "On metals of V to Ni other than oxides and halides in our tests, it told rightly whether a magnet has a net moment or is an antiferromagnet in 82 of 96, made strong magnets' net moments 14% too large on average, and gave moments to 13 of 22 that have no magnetic order. Its competing phases and elements may have used one too. Put on one zero, their energies agreed within 0.13 meV per atom in nine of ten, but about one magnetic run in fifty ended in another state."}, "notes": ["The moments are spins alone, and a site's is that within a sphere whose radius is about 0.4 of its atom's shortest bond.", "The values with spin–orbit coupling rest on a further run, with no atom moved and the spins started along c. All the others leave it out.", "The polarisation is averaged over about 0.1 eV.", "r²SCAN+rVV10 can give a metal moments that are too large, or that the real one lacks, and can choose the wrong order."], "caution": "Some of these results are doubtful; see the notes after them.", "values": {"magnetic_order": "ferromagnetic", "kind_of_order_is_decided_in_this_method": true, "net_moment_μB_per_formula_unit": 4.0, "magnetisation_T": 0.36, "site_moments_μB": {"Mn": 4.12, "Te": -0.14}, "spin_polarisation_at_fermi_level_percent": 100, "whole_band_gap_of_the_insulating_spin_eV": 1.78, "with_spin_orbit": {"sizes_of_spin_moments_μB": {"Mn": 4.13}, "net_spin_moment_μB_per_formula_unit": 4.04}, "without_it_on_the_same_k_points": {"sizes_of_spin_moments_μB": {"Mn": 4.12}, "net_spin_moment_μB_per_formula_unit": 4.0}, "list_of_orders": [{"order": "parallel spins", "energy_meV_per_magnetic_atom": 0}, {"order": "spins opposed in none of the Mn–Mn pairs at 4.24 Å and half at 7.86 Å", "energy_meV_per_magnetic_atom": 23}, {"order": "spins opposed in none of the Mn–Mn pairs at 4.24 Å and all at 7.86 Å", "energy_meV_per_magnetic_atom": 61}, {"order": "spins opposed in half of the Mn–Mn pairs at 4.24 Å and half at 7.86 Å", "energy_meV_per_magnetic_atom": 124}, {"order": "spins opposed in all of the Mn–Mn pairs at 4.24 Å and half at 7.86 Å", "energy_meV_per_magnetic_atom": 196}]}, "structure": {"cell": {"a": 4.232, "c": 14.614}, "sites": [["K", "2a", 0, 0, 0], ["Mn", "2c", 0, 0.5, 0.25], ["Te", "4e", 0, 0, 0.359]], "relaxed_in": "r²SCAN+rVV10", "starting_structure": "a calculated one from the Materials Project"}, "ground_state": {"method": "r²SCAN+rVV10", "program": "dft", "energy_above_hull_meV_per_atom": 125}, "notes_on_the_results": {"notes": ["By their coarse meshes of k-points, the list's energies can be several meV off.", "This is the lowest state found from five collinear starts. The list's distances and energies, per Mn, are from rougher runs with fewer k-points, on the structure relaxed from parallel spins. With the two compared states relaxed and with the full k-points, the best other state of short period (spins opposed in none of the pairs at 4.24 Å and all at 7.86 Å) lies 29 meV per Mn higher. An order that turns over less often, as with two layers up and two down, or unevenly, as with one spin in four, lies closer to parallel spins, at +17.3 meV per Mn with the full k-points, but isn't counted as the best other state.", "The best other state, which lay at +61 meV per Mn in the rougher runs, has relaxed into a structure that differs from the ground state's by a strain of up to 7.0%. A start with parallel spins that is relaxed from there reaches no clearly lower form.", "The Mn ions lie on a symmetry axis and, by a rough count from the net moment, may have their d level partly filled, and no run started from a Jahn–Teller distortion that alternates from ion to ion. So r²SCAN+rVV10 could have missed a gap that needs such a distortion, or an order of the orbitals or charges.", "It is a half-metal, with its gap in the minority spin."]}}